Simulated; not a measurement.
{"formula": "Fe3Al", "space_group": "Fm-3m", "property": "surface energy and work function", "of": {"face": "(1 1 1)", "terminations": ["Fe, with Fe at 0.83 Å and Al at 1.67 Å beneath it as cut", "Fe, with Al at 0.83 Å beneath it as cut"]}, "method": {"name": "r²SCAN on a slab", "program": "dft", "known_error": "In our r²SCAN tests on four faces of Fe and Ni, work functions were 0.25 to 1.0 eV too low, and Fe's mean surface energy matched measurement; other magnets' are untested."}, "notes": ["The slab was started in the crystal's magnetic order, and no other was tried at the face.", "The surface stress is rough: in our test on one face of a metal, it went from 0.8 to 1.9 N/m with the mesh and the thickness.", "The moments are sizes, for each element's outermost atoms, however deep those lie. Each is within a sphere whose radius is about 0.4 of its atom's shortest bond, so a change in that bond at the face changes the value by that alone.", "The cut breaks 48.3 Fe–Fe (2.50 to 2.89 Å) and 34.5 Fe–Al (2.50 to 2.89 Å) bonds per nm², for the two new faces together.", "The slab's two sides differ, so its energy and stress are their means, and any pair of numbers is in the order of the terminations.", "The slab is bare and stoichiometric. A learned potential (PET-OMat) chose its cut and starting positions, from which r²SCAN relaxed it, with its middle held. A reconstruction may have been missed, and no other thickness was tried.", "The remaining notes are on the crystal's structure and ground state.", "A real form can lie above another if it is made at high pressure or temperature. DFT can also misrank two forms, as r²SCAN puts rutile above anatase, and hcp Co above bcc.", "r²SCAN puts the magnetic metals Cr, Fe and Co too low in energy beside many of their compounds, so one that has been made can seem unstable, most of all where that element is among its competing phases.", "r²SCAN can give a metal moments that are too large, or that the real one lacks, and can choose the wrong order."], "caution": "The crystal's structure or ground state is in some doubt; see the notes after the results.", "values": {"mean_surface_energy_J_per_m2": 2.48, "work_function_eV": [3.77, 3.87], "mean_tensile_surface_stress_averaged_over_directions_N_per_m": 0.0, "outer_atoms_move_out_from_slab_middle_A": [{"Fe": -0.2}, {"Fe": -0.22}], "moment_within_spheres_of_topmost_atoms_μB": [{"Fe": 2.85}, {"Fe": 2.86}], "their_moment_within_spheres_in_the_crystal_μB": [{"Fe": 2.64}, {"Fe": 2.64}]}, "structure": {"cell": {"a": 5.785}, "sites": [["Fe", "4a", 0, 0, 0], ["Fe", "8c", 0.25, 0.25, 0.25], ["Al", "4b", 0.5, 0.5, 0.5]], "relaxed_in": "r²SCAN", "starting_structure": "a calculated one from the Materials Project", "slab": {"atoms": 16, "thickness_A": 13.4, "surface_cell": {"a": 4.09, "b": 4.09, "gamma": 120.0}}}, "ground_state": {"method": "r²SCAN", "program": "dft", "energy_above_hull_meV_per_atom": 41, "magnetic_order": "ferromagnetic"}, "notes_on_the_results": {"notes": ["Another cut of this face gives 2.39 J/m², as the mean of its two sides.", "Another cut of this face gives 2.43 J/m².", "The remaining notes are on the crystal's structure and ground state.", "Another structure of this formula, one from the Materials Project in space group Pm-3m, lies 34 meV per atom below the crystal."]}, "run_times": {"this_property": ["The learned potential PET-OMat, screening and relaxations of candidate slabs, 3 runs (at most 96 atoms): from 21 s (1 face) to 68 s (7 faces) on 16 vCPUs, summing to 2.1 min.", "r²SCAN relaxation in a fixed cell, 5 runs (spin-polarised, cell with vacuum): from 61 s (16 atoms, 81 k-points, 4 steps) to 17 min (32 atoms, 54 k-points, 8 steps) on 16 vCPUs, summing to 29 min.", "r²SCAN single point, 6 runs (spin-polarised): from 87 s (20 atoms, 140 k-points, cell with vacuum) to 6.5 min (32 atoms, 112 k-points, cell with vacuum) on 16 vCPUs, summing to 16 min.", "r²SCAN single point, 3 runs (4 atoms, spin-polarised): from 70 s (3,920 k-points) to 2.4 min (4,480 k-points) on 4 vCPUs (AMD EPYC), summing to 5.2 min.", "Together these used 13 vCPU-hours.", "These runs were for 5 cuts of its faces together."]}}